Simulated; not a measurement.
{"fragment": "SiC", "formula": "SiC", "face": "Rh(211)", "about": "Part of a survey of atoms and small clusters of C, B, Si and P, some with N or O, which a precursor or co-reactant might leave in the thermal atomic layer deposition of Rh on itself. The slab was cut from the crystal at rev-vdW-DF2's lattice (a = 3.811 Å), and is 8.4 Å thick, with its lowest 50% of atoms held. It has (111) terraces three atoms wide, between (100) steps. In rev-vdW-DF2's tests of this slab with Cl, CO and an adatom, a finer k-mesh than the energies' moved an energy of adsorption by up to 0.02 eV (1.3%), a wider cell (where the site was the same) by 0.006 eV (0.4%), and more held layers by 0.03 eV (1.7%), where the percentages are of those energies' mean size. The clean slab has no moment in rev-vdW-DF2, but r²SCAN+rVV10 has a magnetic state that is 2 meV an atom lower, which isn't used.", "method": "Plane-wave PAW DFT. rev-vdW-DF2 made the structures and vibrations, from starts that learned potentials proposed, and r²SCAN+rVV10, optB88-vdW and RPBE are single points on those structures. optB88-vdW is close kin to rev-vdW-DF2, so their agreement shows little, and RPBE has no dispersion, so it binds large fragments too weakly. A star marks what is adsorbed. Each fragment is alone in its cell on a clean face, where a film that grows is crowded and rough. Energies are electronic, with no zero-point energy unless they say so. The slab is Rh72, with its lowest 36 atoms held, in a cell of 1.07 nm² by 22.5 Å, with a dipole correction. Its k-mesh is 2×2 shifted for structures and 3×3 for energies, which are extrapolated from a Gaussian smearing of 0.2 eV. Each energy had a search for lower electronic states. rev-vdW-DF2's also tested for a magnet, and the other methods have spin only where it found one. Free molecules and solids were relaxed in rev-vdW-DF2 too, in cells and meshes of their own, and each method has one cutoff for them and the slab. Atoms count as bonded within 1.22 times the sum of their covalent radii plus 0.1 Å, and hollows of different stacking aren't told apart. Wavenumbers are with the slab held still, so by the reduced mass the stretch of a bond to one of its atoms is too low, by up to about half where that atom is much the lighter.", "search": "The learned potential PET-MAD relaxed 40 starts, which were made by docking it at random sites. It then tried 16 changes to the lowest. Another learned potential relaxed 48 more starts. DFT relaxed 2 of the proposed structures.", "known_errors": ["Against 9 binding energies of H, O and small molecules on Ru, Rh and Ir, derived from measurements, the mean absolute error was 0.33 eV (29% of the mean size) in rev-vdW-DF2, 0.49 (43%) in r²SCAN+rVV10, 0.33 (29%) in optB88-vdW and 0.29 (25%) in RPBE. In rev-vdW-DF2, all of them were too strong. RPBE's error is mostly that of NH₃ and two alkanes, which it binds too weakly or not at all. In rev-vdW-DF2, 7 differences between them of over 0.2 eV (0.61 on average) were 25% off, and 100% had the right sign. So rev-vdW-DF2 missed our pass mark (0.2 eV and 25%, with differences under 50% off and 85% right in sign). Trends between faces are barely tested. No measured case had a halogen, a precursor or a large ligand, or was on Mo or a compound.", "No measured case had B, Si, P, a bare cluster or a C–C scission, and the error in an energy of formation grows with each atom.", "A random 75 early fragments were searched again, about three times as hard and from another seed. In rev-vdW-DF2 that found a state over 0.1 eV lower (3% of a mean formation energy) in 6 of them, by at most 0.8 eV. The larger ones among them had had about 50 to 65 starts on PET-MAD, where later ones have 112."], "first_starts_that_became_something_else_on_PET-MAD": {"C* + Si*": 14}, "formation_energy_eV": {"reaction": "CH4(g) + SiH4(g) → SiC* + 4 H2(g)", "rev-vdW-DF2": -0.53, "r²SCAN+rVV10": -0.59, "optB88-vdW": -0.28, "RPBE": 0.23, "range": "0.82 eV, 201% of their mean size (0.31 eV without RPBE)", "signs": "differ, but only by RPBE's"}, "in_rev-vdW-DF2": {"bonded": "C to 3 Rh; Si to 5 Rh", "bonds_to_the_slab_Å": {"C1–Rh(s)": [1.94, 1.95, 2.04], "Si2–Rh(s)": [2.41, 2.42, 2.43, 2.43, 2.84]}, "own_bonds_Å": {"C1–Si2": 1.96}, "bader_charge_e": 0.18, "bader_charges_e": {"C1": -0.87, "Si2": 1.05}, "work_function_eV": {"clean": 5.15, "with_it": 5.17}, "d_band_centre_of_the_bonded_atoms_when_clean_eV": -1.78, "largest_move_of_a_slab_atom_Å": 0.15, "wavenumbers_cm-1": "217 258 272 419 511 588", "poses_and_their_eV_above_it_on_the_structures_mesh": [["C to 3 Rh; Si to 5 Rh", 0.0], ["C to 2 Rh; Si to 5 Rh", 0.41]], "structure_Å": "C1 0.00 0.00 0.24; Si2 -1.90 -0.37 0.56; Rh(s) -0.66 -0.97 -1.43; Rh(s) -0.36 1.71 -0.61; Rh(s) 1.76 -0.09 -0.57; Rh(s) -2.80 0.81 -1.37; Rh(s) -4.20 -0.95 0.07; Rh(s) -2.11 -2.71 0.04"}, "run_times": ["a search for a fragment's poses with the learned potential PET-MAD (74 atoms): 136 s on 16 vCPUs (AMD EPYC).", "relaxations with a learned potential, and not DFT (74 atoms): 6 s on one shared H100.", "rev-vdW-DF2 relaxation of a slab, 3 runs (72 to 74 atoms): 34 to 59 s each on 16 vCPUs (AMD EPYC, Intel Xeon).", "rev-vdW-DF2 single point on a slab, with a search for lower electronic states, 3 runs (72 to 74 atoms): 15 to 326 s each on 16 vCPUs (AMD EPYC).", "r²SCAN+rVV10 single point on a slab, with a search for lower electronic states, 2 runs (72 to 74 atoms): 139 to 155 s each on 16 vCPUs (AMD EPYC).", "optB88-vdW single point on a slab, with a search for lower electronic states, 2 runs (72 to 74 atoms): 33 to 45 s each on 16 vCPUs (AMD EPYC).", "RPBE single point on a slab, with a search for lower electronic states, 2 runs (72 to 74 atoms): 38 to 169 s each on 16 vCPUs (AMD EPYC, Intel Xeon).", "rev-vdW-DF2 force constants of an adsorbate by finite differences in the DFT code (74 atoms): 214 s on 16 vCPUs (AMD EPYC)."]}